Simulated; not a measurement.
{"formula": "Cs6Cl5F", "space_group": "C2/m", "property": "electric field gradients and quadrupole couplings", "method": {"name": "r²SCAN+rVV10", "program": "dft", "known_error": "In our tests on 74 crystals, 83 quadrupole couplings of various elements lay typically 10% from the measured ones, and within 25% four times in five, though small ones can be far off."}, "notes": ["The gradients are for atoms at rest. Vzz is the tensor's principal value of largest size. A coupling is the size of eQVzz/h, for the isotope's tabulated quadrupole moment Q (Stone, IAEA, INDC(NDS)-0833, 2021). A site's number counts its element's sites in the structure's order.", "The remaining notes are on the crystal's structure and ground state.", "The gap of a halide in r²SCAN+rVV10 is typically 25 to 35% too narrow, by our tests."], "caution": "Some of these results are doubtful; see the notes after them.", "structure": {"cell": {"a": 8.288, "b": 14.347, "c": 8.253, "beta": 109.76}, "sites": [["Cs", "4i", 0.2763, 0, 0.7367], ["Cs", "8j", 0.2303, 0.3465, 0.7332], ["Cl", "2a", 0, 0, 0], ["Cl", "4g", 0, 0.3233, 0], ["Cl", "4h", 0, 0.1639, 0.5], ["F", "2d", 0, 0.5, 0.5]], "relaxed_in": "r²SCAN+rVV10", "starting_structure": "a calculated one from the Alexandria database"}, "values": {"sites": {"Cs1": {"Vzz_1e21_V_per_m2": -2.33, "asymmetry": 0.85, "isotope": "133Cs", "quadrupole_coupling_size_MHz": 0.193, "highest_NQR_line_MHz": 0.038}, "Cs2": {"Vzz_1e21_V_per_m2": 2.06, "asymmetry": 0.74, "isotope": "133Cs", "quadrupole_coupling_size_MHz": 0.171, "highest_NQR_line_MHz": 0.035}, "Cl1": {"Vzz_1e21_V_per_m2": 1.23, "asymmetry": 0.65, "Vzz_axis": "towards a neighbouring Cs", "isotope": "35Cl", "quadrupole_coupling_size_MHz": 2.43, "highest_NQR_line_MHz": 1.3}, "Cl2": {"Vzz_1e21_V_per_m2": -0.65, "asymmetry": 0.01, "Vzz_axis": "at 21° to its shortest bond (to Cs)", "isotope": "35Cl", "quadrupole_coupling_size_MHz": 1.28, "highest_NQR_line_MHz": 0.64}, "Cl3": {"Vzz_1e21_V_per_m2": -0.43, "asymmetry": 0.03, "Vzz_axis": "at 62° to its shortest bond (to Cs)", "isotope": "35Cl", "quadrupole_coupling_size_MHz": 0.842, "highest_NQR_line_MHz": 0.421}, "F": {"Vzz_1e21_V_per_m2": 0.158, "asymmetry": 0.07}}}, "ground_state": {"method": "r²SCAN+rVV10", "program": "dft", "energy_above_hull_meV_per_atom": 54, "magnetic_order": "none"}, "notes_on_the_results": {"notes": ["By Löwdin's projections, Cl1's p orbital along the axis of Vzz holds 1.83 electrons, and the two across it 1.83 each on average; Cl2's p orbital along the axis of Vzz holds 1.83 electrons, and the two across it 1.83 each on average; Cl3's p orbital along the axis of Vzz holds 1.83 electrons, and the two across it 1.82 each on average. These counts move charge from anions to cations, so they compare only between sites with like neighbours, and to about 0.03 electron. In our tests an imbalance of under 0.2 electron followed the gradient poorly.", "Where the asymmetry is near 1, Vzz's sign and axis say little."]}, "run_times": {"this_property": ["r²SCAN+rVV10 single point with electric field gradients (12 atoms, 100 k-points): 12 s on 16 vCPUs (Intel Xeon).", "r²SCAN+rVV10 single point (12 atoms, 100 k-points): 11 s on 16 vCPUs (Intel Xeon).", "Together these used 6.1 vCPU-minutes."]}}